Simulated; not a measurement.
{"formula": "SrCu2O2", "space_group": "I4_1/amd", "property": "the gap and the moments in HISS, a hybrid with two range separations", "method": {"name": "a middle-range hybrid, starting from the crystal as relaxed in r²SCAN", "program": "dft", "run_in": "HISS", "in_general": "HISS has exact exchange only at middle range (Lucero et al., 2012). Spin–orbit coupling and zero-point motion are left out. Allowing for those, in our tests it usually beat HSE06 in main-group semiconductors above 1.5 eV (tetrahedral ones mostly within 0.3), copper and silver halides, and wide-gap ionic crystals, though there it stays too narrow. Narrower gaps were too wide, and transition-metal oxides' by up to 3 eV. The DFT code gives the levels and the moments, and our own scripts find the band edges among them.", "caveats": ["The authors of HISS fitted its three parameters partly to the band gaps of a small set of solids, and this crystal may have been among them."]}, "notes": ["The DFT code calculated the crystal as relaxed in r²SCAN, with no atom moved, in HISS, which has exact exchange only at middle range, on PBE: at most 36%, where two electrons are 0.8 Å apart, and none where they meet or are far apart."], "structure": {"origin_choice": 2, "cell": {"a": 5.459, "c": 9.795}, "sites": [["Sr", "4a", 0, 0.75, 0.125], ["Cu", "8d", 0, 0, 0.5], ["O", "8e", 0, 0.25, 0.1251]], "relaxed_in": "r²SCAN", "starting_structure": "a calculated one from the Materials Project"}, "values": {"band_gap_by_HISS_in_eV": 3.76, "excess_of_the_least_direct_gap_over_the_band_gap_by_HISS_in_eV": 0}, "notes_on_the_results": {"notes": ["Band gap (HISS): 3.76 eV, direct, at Γ. r²SCAN's own gap is 2.12 eV, and direct."]}, "run_times": {"this_calculation": ["HISS single point with band energies (10 atoms, 75 k-points, bands at 4 k-points): 34 s on 16 vCPUs (AMD EPYC)."]}}